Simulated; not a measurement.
{"formula": "CaRh2PdGa4", "space_group": "R-3m", "property": "plasma frequency and Fermi velocity", "method": {"name": "r²SCAN", "program": "The DFT code and BoltzTraP2 26.3.1", "known_error": "In our tests on 28 metals, its plasma frequencies missed the measured ones by 13% in the median and were mostly too high, most of all in the magnets Fe and FeSn, at 1.7 and 2.6 times the measured."}, "notes": ["BoltzTraP2 interpolated the bands from 438 irreducible k-points. The sums over the Fermi surface are at 300 K, without spin–orbit coupling. The plasma frequency is Drude's, unscreened. All electrons are taken to have one mean free path λ, which isn't calculated. Correlations that make electrons heavier are left out."], "values": {"plasma_frequency_eV": 4.5, "rms_fermi_velocity_1e5_m_per_s": 5.69, "resistivity_times_mean_free_path_1e-16_ohm_m2": 16.2, "lowest_plasma_frequency_eV": 2.18, "highest_plasma_frequency_eV": 5.29, "resistivity_times_mean_free_path_along_best_axis_1e-16_ohm_m2": 12.4, "resistivity_times_mean_free_path_along_worst_axis_1e-16_ohm_m2": 42.3}, "structure": {"cell": {"a": 4.213, "c": 26.784}, "sites": [["Ca", "3a", 0, 0, 0], ["Rh", "6c", 0, 0, 0.2304], ["Pd", "3b", 0, 0, 0.5], ["Ga", "6c", 0, 0, 0.1304], ["Ga", "6c", 0, 0, 0.4025]], "relaxed_in": "r²SCAN", "starting_structure": "a calculated one from the Alexandria database"}, "ground_state": {"method": "r²SCAN", "program": "dft", "energy_above_hull_meV_per_atom": 102, "magnetic_order": "none"}, "notes_on_the_results": {"notes": ["The plasma frequency is 5.29 eV in the ab plane and 2.18 along c, with a root mean square of 4.50. On their own k-mesh, these sums have 0.41 states per eV and atom at the Fermi level.", "The resistivity times λ is 12.4 × 10⁻¹⁶ Ω m² in the ab plane and 42.3 along c, with a harmonic mean of 16.2."]}, "run_times": {"this_property": ["r²SCAN single point with band energies (8 atoms, 392 k-points, bands at 66 k-points): 27 s on 4 vCPUs (Intel Xeon).", "r²SCAN single point with band energies, 4 runs (8 atoms, 392 k-points): from 7 s (bands at 169 k-points) to 17 s (bands at 320 k-points) on 16 vCPUs (AMD EPYC), summing to 45 s.", "BoltzTraP2, band interpolation and Boltzmann transport, 3 runs (8 atoms, 5 bands): from 7 s (169 irreducible k-points) to 8 s (66 irreducible k-points) on 4 vCPUs (AMD EPYC), summing to 22 s.", "Together these used 15 vCPU-minutes."]}}